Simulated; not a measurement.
{"formula": "Sr3Al2Sn2", "space_group": "Immm", "property": "Seebeck coefficient against doping and temperature", "of": {"carriers": "holes"}, "method": {"name": "Boltzmann equation at a constant relaxation time, on HSE06's bands with spin–orbit coupling, as our own script fitted them to its levels and r²SCAN's", "program": "The DFT code and BoltzTraP2 26.3.1", "known_error": "In our tests on five undoped semimetals at 300 K, it had the wrong sign in two, and missed the measured coefficients by 8 to 79 μV/K, while it gave another, Fe₂VAl, a false gap of about 1 eV. In later tests with the DFT code on ScAs and WSi₂, whose bands overlap by over 1 eV, it had the right signs, and missed their small coefficients by up to 7 μV/K. Our only test on a doped crystal whose bands overlap by over 0.1 eV in r²SCAN was Cu₃SbSe₄, which is really a semiconductor, and there it missed measured coefficients by up to 370 μV/K. Our checks add no k-points between the lines that a note describes, so a value can occasionally be off by several times what they show, above all where many bands cross near an edge, as in a supercell."}, "notes": ["Each mass is that of one parabolic band with as many holes and the same conductivity or Seebeck coefficient. Those are of the holes alone, and count the undoped crystal's own among them. The Seebeck mass is null where no such band was found.", "The values without an axis are for grains of all orientations side by side.", "While one sign of carrier conducts, the coefficient depends on how the relaxation time changes with energy, and not on its length. The second set of values has scattering in proportion to the density of states, which in doped crystals missed measurements by more, nearly always falling short, and sometimes had the wrong sign. Among undoped semimetals it had the measured sign in CoSi, NbP, NbAs, TaAs and ScAs, but on r²SCAN's bands not in Fe₂VAl.", "Doping only moves the Fermi level in the static crystal's bands, which is crude at 10²¹ per cm³. Phonon drag and polarons are left out, and whether the crystal can be so doped or so heated isn't calculated."], "caution": "Some of these results are doubtful; see the notes after them.", "structure": {"cell": {"a": 4.492, "b": 4.989, "c": 19.94}, "sites": [["Sr", "2a", 0, 0, 0], ["Sr", "4j", 0.5, 0, 0.1824], ["Al", "4i", 0, 0, 0.4367], ["Sn", "4j", 0.5, 0, 0.3592]], "relaxed_in": "r²SCAN", "starting_structure": "a measured one from the Crystallography Open Database"}, "values": {"net_doping_per_cm3": [1e+18, 1e+19, 1e+20, 1e+21], "seebeck_coefficient_microvolt_per_K": {"300 K": [-2, -2, -2, -6], "600 K": [-4, -4, -5, -9], "900 K": [-7, -7, -8, -11]}, "seebeck_coefficient_with_scattering_by_density_of_states_microvolt_per_K": {"300 K": [-7, -7, -4, 10], "600 K": [-3, -2, -1, 13], "900 K": [3, 3, 4, 10]}, "seebeck_coefficient_by_axis_microvolt_per_K": {"a": {"300 K": [-10, -11, -11, -13], "600 K": [-19, -19, -19, -22], "900 K": [-25, -25, -26, -28]}, "b": {"300 K": [8, 8, 8, 1], "600 K": [13, 13, 12, 3], "900 K": [15, 15, 14, 5]}, "c": {"300 K": [-12, -12, -13, -34], "600 K": [-27, -27, -29, -48], "900 K": [-44, -44, -45, -53]}}, "conductivity_over_relaxation_time_1e18_per_ohm_m_s": {"300 K": [120, 120, 120, 110], "600 K": [120, 120, 120, 110], "900 K": [120, 120, 120, 110]}, "conductivity_over_relaxation_time_by_axis_1e18_per_ohm_m_s": {"a": {"300 K": [170, 170, 170, 140], "600 K": [170, 170, 170, 140], "900 K": [170, 170, 170, 140]}, "b": {"300 K": [170, 170, 170, 180], "600 K": [170, 170, 170, 180], "900 K": [160, 160, 170, 180]}, "c": {"300 K": [18, 18, 17, 12], "600 K": [17, 17, 17, 12], "900 K": [17, 17, 16, 12]}}, "undoped_seebeck_coefficient_microvolt_per_K": {"300 K": -2, "600 K": -4, "900 K": -7}, "undoped_seebeck_coefficient_with_scattering_by_density_of_states_microvolt_per_K": {"300 K": -7, "600 K": -3, "900 K": 3}, "undoped_seebeck_coefficient_by_axis_microvolt_per_K": {"a": {"300 K": -10, "600 K": -19, "900 K": -25}, "b": {"300 K": 8, "600 K": 13, "900 K": 15}, "c": {"300 K": -12, "600 K": -27, "900 K": -44}}, "undoped_conductivity_over_relaxation_time_1e18_per_ohm_m_s": {"300 K": 120, "600 K": 120, "900 K": 120}, "undoped_conductivity_over_relaxation_time_by_axis_1e18_per_ohm_m_s": {"a": {"300 K": 170, "600 K": 170, "900 K": 170}, "b": {"300 K": 170, "600 K": 170, "900 K": 160}, "c": {"300 K": 18, "600 K": 17, "900 K": 17}}, "undoped_carriers_of_each_sign_per_cm3": {"300 K": 1.8e+21, "600 K": 1.8e+21, "900 K": 1.8e+21}, "fermi_level_below_the_valence_band_top_eV": {"300 K": [0.76, 0.76, 0.77, 0.89], "600 K": [0.76, 0.76, 0.77, 0.89], "900 K": [0.76, 0.76, 0.78, 0.9]}, "conductivity_mass_in_electron_masses": {"300 K": [0.79, 0.79, 0.79, 0.87], "600 K": [0.79, 0.79, 0.79, 0.88], "900 K": [0.79, 0.79, 0.8, 0.9]}, "seebeck_mass_in_electron_masses": {"300 K": [0.22, 0.22, 0.22, null], "600 K": [0.2, 0.2, 0.2, 0.18], "900 K": [0.19, 0.19, 0.19, 0.17]}, "overlap_of_these_bands_eV": 1.48}, "ground_state": {"method": "r²SCAN", "program": "dft", "energy_above_hull_meV_per_atom": 0, "magnetic_order": "none"}, "notes_on_the_results": {"notes": ["The bands are r²SCAN's, corrected by a fit to HSE06's own levels at 57 k-points. Near the edges the fit misses a point that is left out of it by about 5 meV, on average.", "The bands have an overlap of 1.48 eV, against an overlap of 1.36 eV in r²SCAN with spin–orbit coupling. A narrow gap or an overlap can change much with the method, and these results with it.", "Within 0.3 eV of their top, the valence bands have maxima at a point near k = (0.19, 0, 0) (2 valleys). Here k is in the reciprocal axes of the conventional cell. Valleys with a barrier of under 15 meV between them count as one. Where two bands cross, the interpolation can make the crossing look like a valley.", "The sums count the calculated bands' states within 1.2 eV of the band edges, with BoltzTraP2's limit on the Fermi function's argument (fd._FD_XMAX) set to 60. For the second set, our script finds the mean squared velocity at each energy in bins of 0.005 meV, on up to eight randomly shifted k-meshes.", "BoltzTraP2 interpolated the bands from 2,442 k-points that symmetry leaves distinct, and misses further points in and around the overlap by about 1 meV. The crystal's lattice planes lie up to 10.0 Å apart, so each k-point near a band edge was put on a line of 16 across the zone, at right angles to those planes. As a check, the sums were repeated with lines of half as many, and with a Fourier series that is smoother from one line to the next, and on a coarser mesh of the interpolated bands, each time with other random shifts. That changes the given tables of Seebeck coefficients and conductivities by 1% or less, with a coefficient's size taken as at least 86 μV/K and at most 500.", "If the real crystal has a gap, even HSE06 may leave it too narrow or closed, since the structure was relaxed without one, which can move the bonds that set it.", "The undoped crystal's own electrons and holes change the coefficient by 10 μV/K or more up to 10²¹ per cm³ at 300 K, up to 10²¹ at 600 K and up to 10²¹ at 900 K, and the second set's often at heavier doping and lower temperature too. Those values, of which some even have their sign reversed, hang on the overlap, and on giving electrons and holes the same relaxation time.", "The undoped values hang on the overlap, and the coefficient above all on the assumption that electrons and holes have the same relaxation time. At 900 K the two sets disagree even in its sign, so the bands alone don't settle it.", "No doping that was calculated gives the coefficient the carriers' own sign, so they have no power factor."]}, "run_times": {"this_property": ["r²SCAN+SOC single point with band energies, 19 runs (7 atoms, 243 k-points): from 11 s (bands at 9 k-points) to 1.8 min (bands at 188 k-points) on 16 vCPUs, summing to 14 min.", "Gaussian-process model of a hybrid's correction to the bands, 3 runs: 1 to 2 s each on 4 vCPUs (AMD EPYC), summing to 5 s.", "HSE06+SOC single point with band energies, 2 runs (7 atoms, 25 k-points, light settings): 6.7 min (bands at 20 k-points) and 8.6 min (bands at 28 k-points) on 16 vCPUs (AMD EPYC).", "BoltzTraP2, band interpolation and Boltzmann transport, 4 runs (7 atoms, 11 bands): from 45 s (1,639 irreducible k-points) to 88 s (2,442 irreducible k-points) on 4 vCPUs, summing to 4.5 min.", "BoltzTraP2, band interpolation and search for valleys (7 atoms, 11 bands, 758 irreducible k-points): 16 s on 4 vCPUs (Intel Xeon).", "Together these used 8.0 vCPU-hours."]}}